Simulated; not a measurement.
{"formula": "CsBa2NpO5", "space_group": "Immm", "property": "altermagnetism and spin splitting", "method": {"name": "r²SCAN+U (U = 1 eV on Np)", "program": "dft", "known_error": "Its classing of a given order agreed with a second analysis for all 137 antiferromagnets in our tests, so it is as sure as the calculated order and structure."}, "notes": ["The values leave out spin–orbit coupling.", "The remaining notes are on the crystal's structure and ground state.", "The moments on neptunium are the spins alone, without the orbital moment, which opposes the spin and is usually as large or larger. The real moments on neptunium, and their order, may be quite different, or they may vanish.", "With spin–orbit coupling a gap in r²SCAN+U is usually too narrow, so it needn't be nearer the real one than the gap without.", "r²SCAN+U can choose the wrong magnetic order, or give one to a crystal that really has none."], "values": {"is_altermagnet": false, "largest_spin_moment_within_a_sphere_μB": 1.85}, "structure": {"cell": {"a": 4.467, "b": 6.689, "c": 12.159}, "sites": [["Cs", "2a", 0, 0, 0], ["Ba", "4j", 0.5, 0, 0.2752], ["Np", "2c", 0.5, 0.5, 0], ["O", "2d", 0.5, 0, 0.5], ["O", "8l", 0, 0.2102, 0.3688]], "relaxed_in": "r²SCAN+U (U = 1 eV on Np)", "starting_structure": "a calculated one from the Alexandria database"}, "ground_state": {"method": "r²SCAN+U", "program": "dft", "energy_above_hull_meV_per_atom": 0, "magnetic_order": "antiferromagnetic"}, "notes_on_the_results": {"notes": ["In the calculated order, spins are opposed in all of the Np–Np pairs at 4.47 Å. The real crystal's pattern can be another.", "It isn't an altermagnet, since a translation takes one spin's atoms to the other's, which makes the two spins' bands the same at every k-point. None of the orders that were searched is one."]}}